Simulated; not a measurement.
{"formula": "Li4CrSiO6", "space_group": "C2", "property": "effective masses", "method": {"name": "r²SCAN+U without spin–orbit coupling or phonons, as the bare bands' conductivity masses, averaged over each edge's carriers at 300 K", "program": "The DFT code and BoltzTraP2 26.3.1"}, "notes": ["A carrier's mass is the harmonic mean over directions.", "The distance to the next band is the least at one k-point, among the states within 0.1 eV of the edge.", "A density-of-states mass is that of one band with both spins which would hold as many carriers.", "The moments are held in their order, which a real crystal may have lost at 300 K. Another order, even of nearly the same energy, can halve or double a heavy mass.", "These masses can depend strongly on the U, and with the same U two codes differed by a quarter in one of our tests. Real carriers in such a crystal may hop as small polarons, which are left out.", "Coordinates of k are in the reciprocal axes of the conventional cell.", "The remaining notes are on the crystal's structure and ground state.", "r²SCAN+U can choose the wrong magnetic order, or give one to a crystal that really has none."], "caution": "Some of these results are doubtful; see the notes after them.", "values": {"electron_mass_mₑ": 7.1, "electron_masses_by_direction_mₑ": {"at 6° from the normal to the bc plane": 3.8, "at 6° from c": 12, "along b": 14}, "electron_density_of_states_mass_mₑ": 4.0, "effective_density_of_conduction_states_at_300_K_per_cm3": 2e+20, "conduction_bottom_at": "zone-boundary point k = (0, 1, 0)", "distance_to_the_next_conduction_band_of_its_spin_eV": 2.54, "distance_to_the_conduction_bottom_of_the_other_spin_eV": 1.61, "hole_mass_mₑ": 3.1, "hole_masses_by_direction_mₑ": {"at 5° from [101]": 1.9, "along b": 3.5, "at 4° from [10−1]": 5.7}, "hole_density_of_states_mass_mₑ": 1.9, "effective_density_of_valence_states_at_300_K_per_cm3": 6.8e+19, "valence_top_at": "zone-boundary point k = (0, 1, 0)", "distance_to_the_next_valence_band_of_its_spin_eV": 0.3, "distance_to_the_valence_top_of_the_other_spin_eV": 0.9}, "structure": {"cell": {"a": 4.895, "b": 8.338, "c": 4.989, "beta": 110.11}, "sites": [["Li", "2a", 0, 0, 0], ["Li", "2a", 0, 0.3171, 0], ["Li", "2a", 0, 0.6524, 0], ["Li", "2b", 0, 0.1507, 0.5], ["Cr", "2b", 0, 0.4817, 0.5], ["Si", "2b", 0, 0.8229, 0.5], ["O", "4c", 0.2092, 0.6647, 0.7189], ["O", "4c", 0.2319, 0.8356, 0.2839], ["O", "4c", 0.2393, 0.9693, 0.7208]], "relaxed_in": "r²SCAN+U (U = 1 eV on Cr)", "starting_structure": "a calculated one from the Open Quantum Materials Database"}, "ground_state": {"method": "r²SCAN+U", "program": "dft", "energy_above_hull_meV_per_atom": 53, "magnetic_order": "ferromagnetic", "kind_of_order_is_decided_in_this_method": false}, "notes_on_the_results": {"notes": ["The gap of these bands, 0.79 eV, is well under HSE06's, 2.41, but HSE06 can overstate the gaps of such compounds, so either may be the nearer.", "The remaining notes are on the crystal's structure and ground state.", "The magnetic order is undecided, since the lowest states are too close to rank with confidence.", "The gap depends on the order: in r²SCAN+U and on the same k-points, another state, with opposed spins and no net moment, has a gap that is 0.23 eV wider.", "In our tests on oxides of tetravalent or pentavalent Cr, so narrow a gap in r²SCAN with a U was typically a quarter of HSE06's. So it may be several times too narrow, though the only one that we could set against measurement was too wide."], "on_the_method": {"known_error": "We have no test on magnets or on bands as narrow as its electrons' and holes', whose masses depend strongly on the functional and the U, and whose real carriers often hop as small polarons."}}, "run_times": {"this_property": ["r²SCAN+U single point with band energies, 4 runs (12 atoms, 8×8×8 k-mesh, spin-polarised): from 25 s (bands at 224 k-points) to 34 s (bands at 320 k-points) on 16 vCPUs (Intel Xeon), summing to 1.9 min.", "BoltzTraP2, band interpolation and Boltzmann transport (12 atoms, 3 bands, 355 irreducible k-points): 6 s on 4 vCPUs (AMD EPYC).", "Together these used 31 vCPU-minutes."]}}